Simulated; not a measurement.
{"material": "amorphous Zn₀.₈Zr₀.₂O₁.₂ on GaN", "family": "amorphous insulators on GaN and silicon carbide", "design": {"channel": "GaN", "host": "Zn", "guest": "Zr", "share": 0.2, "nitrogen": 0}, "what": "one periodic stack of amorphous Zn₀.₈Zr₀.₂O₁.₂ and GaN(0001), with two interfaces", "formula": "Ga120Zn48Zr12H18N120O81", "method": "Quenched from the melt with the learned potential PET-MAD, and partly relaxed in r²SCAN with the channel's inner planes held. The barriers use this stack's line-up, HSE06 edges for the channel, and dielectric-dependent PBE0 edges for the vibrating glass. The channel is two mirrored halves, whose backs are capped with hydrogen and face each other across a gap.", "check_against_measurements": {"summary": "Barriers for holes were compared with 18 photoemission values from three groups, mostly of simple oxides on GaN. A change of insulator within one group's values was 0.63 eV off, against 1.03 eV for predicting no change, but among the metal oxides alone it was hardly better than predicting no change. Barriers for electrons failed the same check (1.6 eV off, no better than no change), and oxynitrides, the interface's own dipole and the other properties are unchecked.", "properties": {"barrier for holes": {"bar": "missed, with an error in a change of 0.63 eV, where 0.5 was allowed and predicting no change gives 1.03", "least_change_taken_as_resolved": "0.65 eV"}}, "failed": {"barrier for electrons": "an error in a change of 1.63 eV, against a bar of 0.50 and 1.60 for predicting no change"}}, "known_limit": "Against 12 measured cases on GaN and SiC, ten of this method's conduction edges were within about 0.8 eV, as often high as low. MgO's was about 3 eV too low, and that of an oxide of Al and Ti 1.5 eV too high. So a change in the barrier for electrons between insulators was no better than predicting none.", "caveats": ["By our own rule, a cell is partly crystallised if its cations' strongest Bragg peak is over half a perfect crystal's. Glassy ones have 0.15 to 0.4 of it, and some lie between.", "The hybrid's gaps of these glasses can miss those of real films by about 2 eV either way. Silica's is 9.9 eV against a measured 8.9 (Afanas'ev and Stesmans, 2000), and MgO's barriers on GaN are 2.3 eV for holes and 0.1 for electrons, against a measured 1.2 and 2.8 (Supardan and colleagues, 2019)."], "against_photoemission": "This very pair wasn't compared. In the check's ZnO on GaN, the barrier for holes is 0.71 eV below one group's measured value. This design may miss by another amount.", "quench_ps": 15.0, "partly_crystallised": false, "strongest_bragg_peak_of_the_cations": 0.309, "barriers_ev": {"electrons": -0.076, "holes": 0.755}, "r2scan_gap_at_one_k_point_ev": 2.254, "largest_force_left_ev_angstrom": 0.108, "structure_from_learned_potential": {"lattice_angstrom": [[9.567, 5.524, 0.0], [-9.567, 5.524, 0.0], [0.0, 0.0, 47.624]], "sites_fractional": [["Ga", 0.9979, 0.4954, 0.5902], ["Ga", 0.1665, 0.8315, 0.5893], ["Ga", 0.9985, 0.998, 0.5877], ["Ga", 0.1615, 0.3285, 0.589], ["Ga", 0.3303, 0.6597, 0.5879], ["Ga", 0.3301, 0.1632, 0.5875], ["Ga", 0.5008, 0.4976, 0.5886], ["Ga", 0.6644, 0.8277, 0.5891], ["Ga", 0.4977, 0.9943, 0.5908], ["Ga", 0.6648, 0.3279, 0.5902], ["Ga", 0.8335, 0.662, 0.5878], ["Ga", 0.8288, 0.1617, 0.5915], ["N", 0.1639, 0.6627, 0.5761], ["N", 0.3338, 0.996, 0.5758], ["N", 0.1643, 0.1651, 0.5746], ["N", 0.331, 0.4938, 0.5754], ["N", 0.4978, 0.8291, 0.576], ["N", 0.5007, 0.3304, 0.5756], ["N", 0.6674, 0.6644, 0.5752], ["N", 0.829, 0.9969, 0.5761], ["N", 0.6631, 0.1608, 0.5768], ["N", 0.8313, 0.4934, 0.5758], ["N", 0.0001, 0.8305, 0.5753], ["N", 0.9942, 0.3278, 0.5763], ["Ga", 0.1659, 0.6659, 0.5349], ["Ga", 0.3338, 0.9992, 0.5348], ["Ga", 0.1665, 0.1669, 0.5342], ["Ga", 0.333, 0.4988, 0.5346], ["Ga", 0.5, 0.8334, 0.5349], ["Ga", 0.5008, 0.3333, 0.5347], ["Ga", 0.6669, 0.6668, 0.5344], ["Ga", 0.8326, 0.0001, 0.535], ["Ga", 0.6664, 0.1659, 0.5354], ["Ga", 0.8332, 0.4987, 0.5348], ["Ga", 0.0004, 0.8331, 0.5345], ["Ga", 0.9988, 0.3323, 0.5352], ["N", 0.0, 0.5, 0.5212], ["N", 0.1667, 0.8333, 0.5212], ["N", 0.0, 0.0, 0.5212], ["N", 0.1667, 0.3333, 0.5212], ["N", 0.3333, 0.6667, 0.5212], ["N", 0.3333, 0.1667, 0.5212], ["N", 0.5, 0.5, 0.5212], ["N", 0.6667, 0.8333, 0.5212], ["N", 0.5, 0.0, 0.5212], ["N", 0.6667, 0.3333, 0.5212], ["N", 0.8333, 0.6667, 0.5212], ["N", 0.8333, 0.1667, 0.5212], ["Ga", 0.0, 0.5, 0.4801], ["Ga", 0.1667, 0.8333, 0.4801], ["Ga", 0.0, 0.0, 0.4801], ["Ga", 0.1667, 0.3333, 0.4801], ["Ga", 0.3333, 0.6667, 0.4801], ["Ga", 0.3333, 0.1667, 0.4801], ["Ga", 0.5, 0.5, 0.4801], ["Ga", 0.6667, 0.8333, 0.4801], ["Ga", 0.5, 0.0, 0.4801], ["Ga", 0.6667, 0.3333, 0.4801], ["Ga", 0.8333, 0.6667, 0.4801], ["Ga", 0.8333, 0.1667, 0.4801], ["N", 0.1667, 0.6667, 0.4666], ["N", 0.3333, 1.0, 0.4666], ["N", 0.1667, 0.1667, 0.4666], ["N", 0.3333, 0.5, 0.4666], ["N", 0.5, 0.8333, 0.4666], ["N", 0.5, 0.3333, 0.4666], ["N", 0.6667, 0.6667, 0.4666], ["N", 0.8333, 1.0, 0.4666], ["N", 0.6667, 0.1667, 0.4666], ["N", 0.8333, 0.5, 0.4666], ["N", 0.0, 0.8333, 0.4666], ["N", 1.0, 0.3333, 0.4666], ["Ga", 0.1667, 0.6667, 0.4255], ["Ga", 0.3333, 1.0, 0.4255], ["Ga", 0.1667, 0.1667, 0.4255], ["Ga", 0.3333, 0.5, 0.4255], ["Ga", 0.5, 0.8333, 0.4255], ["Ga", 0.5, 0.3333, 0.4255], ["Ga", 0.6667, 0.6667, 0.4255], ["Ga", 0.8333, 1.0, 0.4255], ["Ga", 0.6667, 0.1667, 0.4255], ["Ga", 0.8333, 0.5, 0.4255], ["Ga", 0.0, 0.8333, 0.4255], ["Ga", 1.0, 0.3333, 0.4255], ["N", 0.0, 0.5, 0.4121], ["N", 0.1667, 0.8333, 0.4121], ["N", 0.0, 0.0, 0.4121], ["N", 0.1667, 0.3333, 0.4121], ["N", 0.3333, 0.6667, 0.4121], ["N", 0.3333, 0.1667, 0.4121], ["N", 0.5, 0.5, 0.4121], ["N", 0.6667, 0.8333, 0.4121], ["N", 0.5, 0.0, 0.4121], ["N", 0.6667, 0.3333, 0.4121], ["N", 0.8333, 0.6667, 0.4121], ["N", 0.8333, 0.1667, 0.4121], ["Ga", 0.0, 0.5, 0.371], ["Ga", 0.1667, 0.8333, 0.371], ["Ga", 0.0, 0.0, 0.371], ["Ga", 0.1667, 0.3333, 0.371], ["Ga", 0.3333, 0.6667, 0.371], ["Ga", 0.3333, 0.1667, 0.371], ["Ga", 0.5, 0.5, 0.371], ["Ga", 0.6667, 0.8333, 0.371], ["Ga", 0.5, 0.0, 0.371], ["Ga", 0.6667, 0.3333, 0.371], ["Ga", 0.8333, 0.6667, 0.371], ["Ga", 0.8333, 0.1667, 0.371], ["N", 0.1667, 0.6667, 0.3576], ["N", 0.3333, 1.0, 0.3576], ["N", 0.1667, 0.1667, 0.3576], ["N", 0.3333, 0.5, 0.3576], ["N", 0.5, 0.8333, 0.3576], ["N", 0.5, 0.3333, 0.3576], ["N", 0.6667, 0.6667, 0.3576], ["N", 0.8333, 1.0, 0.3576], ["N", 0.6667, 0.1667, 0.3576], ["N", 0.8333, 0.5, 0.3576], ["N", 0.0, 0.8333, 0.3576], ["N", 1.0, 0.3333, 0.3576], ["H", 0.3333, 1.0, 0.3362], ["H", 0.1667, 0.1667, 0.3362], ["H", 0.3333, 0.5, 0.3362], ["H", 0.5, 0.8333, 0.3362], ["H", 0.6667, 0.6667, 0.3362], ["H", 0.6667, 0.1667, 0.3362], ["H", 0.8333, 0.5, 0.3362], ["H", 0.0, 0.8333, 0.3362], ["H", 1.0, 0.3333, 0.3362], ["Ga", 0.0073, 0.5036, 0.0003], ["Ga", 0.1721, 0.8356, 0.9997], ["Ga", 0.0059, 0.0031, 0.0014], ["Ga", 0.1695, 0.3331, 0.0003], ["Ga", 0.338, 0.6702, 0.9993], ["Ga", 0.3402, 0.1699, 0.0009], ["Ga", 0.5022, 0.5013, 0.9992], ["Ga", 0.6694, 0.8335, 0.9997], ["Ga", 0.5058, 0.0004, 0.0005], ["Ga", 0.6735, 0.3381, 0.0018], ["Ga", 0.8403, 0.6681, 0.0], ["Ga", 0.8401, 0.1701, 0.9994], ["N", 0.1736, 0.6706, 0.0135], ["N", 0.3399, 0.0035, 0.0134], ["N", 0.1728, 0.1691, 0.0139], ["N", 0.3358, 0.5016, 0.0128], ["N", 0.5044, 0.8338, 0.0138], ["N", 0.5047, 0.3371, 0.0138], ["N", 0.6706, 0.6668, 0.0125], ["N", 0.8365, 0.0011, 0.013], ["N", 0.6723, 0.1687, 0.0132], ["N", 0.8403, 0.5038, 0.0142], ["N", 0.0042, 0.8355, 0.0136], ["N", 0.0047, 0.3346, 0.0136], ["Ga", 0.168, 0.6673, 0.0543], ["Ga", 0.334, 0.0003, 0.0544], ["Ga", 0.1675, 0.1673, 0.0548], ["Ga", 0.3338, 0.5003, 0.0541], ["Ga", 0.5003, 0.833, 0.0545], ["Ga", 0.5004, 0.334, 0.0547], ["Ga", 0.6672, 0.6666, 0.054], ["Ga", 0.8334, 0.0001, 0.0543], ["Ga", 0.6675, 0.1666, 0.0544], ["Ga", 0.8346, 0.5011, 0.0548], ["Ga", 0.0007, 0.8333, 0.0545], ["Ga", 0.0003, 0.3335, 0.0545], ["N", 0.0, 0.5, 0.068], ["N", 0.1667, 0.8333, 0.068], ["N", 0.0, 0.0, 0.068], ["N", 0.1667, 0.3333, 0.068], ["N", 0.3333, 0.6667, 0.068], ["N", 0.3333, 0.1667, 0.068], ["N", 0.5, 0.5, 0.068], ["N", 0.6667, 0.8333, 0.068], ["N", 0.5, 0.0, 0.068], ["N", 0.6667, 0.3333, 0.068], ["N", 0.8333, 0.6667, 0.068], ["N", 0.8333, 0.1667, 0.068], ["Ga", 0.0, 0.5, 0.1091], ["Ga", 0.1667, 0.8333, 0.1091], ["Ga", 0.0, 0.0, 0.1091], ["Ga", 0.1667, 0.3333, 0.1091], ["Ga", 0.3333, 0.6667, 0.1091], ["Ga", 0.3333, 0.1667, 0.1091], ["Ga", 0.5, 0.5, 0.1091], ["Ga", 0.6667, 0.8333, 0.1091], ["Ga", 0.5, 0.0, 0.1091], ["Ga", 0.6667, 0.3333, 0.1091], ["Ga", 0.8333, 0.6667, 0.1091], ["Ga", 0.8333, 0.1667, 0.1091], ["N", 0.1667, 0.6667, 0.1225], ["N", 0.3333, 1.0, 0.1225], ["N", 0.1667, 0.1667, 0.1225], ["N", 0.3333, 0.5, 0.1225], ["N", 0.5, 0.8333, 0.1225], ["N", 0.5, 0.3333, 0.1225], ["N", 0.6667, 0.6667, 0.1225], ["N", 0.8333, 1.0, 0.1225], ["N", 0.6667, 0.1667, 0.1225], ["N", 0.8333, 0.5, 0.1225], ["N", 0.0, 0.8333, 0.1225], ["N", 1.0, 0.3333, 0.1225], ["Ga", 0.1667, 0.6667, 0.1636], ["Ga", 0.3333, 1.0, 0.1636], ["Ga", 0.1667, 0.1667, 0.1636], ["Ga", 0.3333, 0.5, 0.1636], ["Ga", 0.5, 0.8333, 0.1636], ["Ga", 0.5, 0.3333, 0.1636], ["Ga", 0.6667, 0.6667, 0.1636], ["Ga", 0.8333, 1.0, 0.1636], ["Ga", 0.6667, 0.1667, 0.1636], ["Ga", 0.8333, 0.5, 0.1636], ["Ga", 0.0, 0.8333, 0.1636], ["Ga", 1.0, 0.3333, 0.1636], ["N", 0.0, 0.5, 0.177], ["N", 0.1667, 0.8333, 0.177], ["N", 0.0, 0.0, 0.177], ["N", 0.1667, 0.3333, 0.177], ["N", 0.3333, 0.6667, 0.177], ["N", 0.3333, 0.1667, 0.177], ["N", 0.5, 0.5, 0.177], ["N", 0.6667, 0.8333, 0.177], ["N", 0.5, 0.0, 0.177], ["N", 0.6667, 0.3333, 0.177], ["N", 0.8333, 0.6667, 0.177], ["N", 0.8333, 0.1667, 0.177], ["Ga", 0.0, 0.5, 0.2181], ["Ga", 0.1667, 0.8333, 0.2181], ["Ga", 0.0, 0.0, 0.2181], ["Ga", 0.1667, 0.3333, 0.2181], ["Ga", 0.3333, 0.6667, 0.2181], ["Ga", 0.3333, 0.1667, 0.2181], ["Ga", 0.5, 0.5, 0.2181], ["Ga", 0.6667, 0.8333, 0.2181], ["Ga", 0.5, 0.0, 0.2181], ["Ga", 0.6667, 0.3333, 0.2181], ["Ga", 0.8333, 0.6667, 0.2181], ["Ga", 0.8333, 0.1667, 0.2181], ["N", 0.1667, 0.6667, 0.2316], ["N", 0.3333, 1.0, 0.2316], ["N", 0.1667, 0.1667, 0.2316], ["N", 0.3333, 0.5, 0.2316], ["N", 0.5, 0.8333, 0.2316], ["N", 0.5, 0.3333, 0.2316], ["N", 0.6667, 0.6667, 0.2316], ["N", 0.8333, 1.0, 0.2316], ["N", 0.6667, 0.1667, 0.2316], ["N", 0.8333, 0.5, 0.2316], ["N", 0.0, 0.8333, 0.2316], ["N", 1.0, 0.3333, 0.2316], ["H", 0.3333, 1.0, 0.253], ["H", 0.1667, 0.1667, 0.253], ["H", 0.3333, 0.5, 0.253], ["H", 0.5, 0.8333, 0.253], ["H", 0.6667, 0.6667, 0.253], ["H", 0.6667, 0.1667, 0.253], ["H", 0.8333, 0.5, 0.253], ["H", 0.0, 0.8333, 0.253], ["H", 1.0, 0.3333, 0.253], ["O", 0.3834, 0.7925, 0.7814], ["O", 0.1711, 0.3234, 0.9607], ["Zr", 0.6522, 0.9568, 0.7203], ["O", 0.1847, 0.9985, 0.9171], ["Zn", 0.3143, 0.0057, 0.6493], ["O", 0.997, 0.9982, 0.626], ["O", 0.6037, 0.3239, 0.8153], ["Zn", 0.6841, 0.6658, 0.6479], ["Zr", 0.8432, 0.1286, 0.8361], ["O", 0.3792, 0.0394, 0.8122], ["O", 0.8675, 0.8638, 0.9171], ["O", 0.8901, 0.4959, 0.8511], ["Zn", 0.856, 0.5038, 0.9432], ["O", 0.0028, 0.2981, 0.8589], ["O", 0.6253, 0.2718, 0.7583], ["Zn", 0.0646, 0.7169, 0.7112], ["Zn", 0.1912, 0.0159, 0.827], ["O", 0.9886, 0.14, 0.6774], ["Zn", 0.4813, 0.5557, 0.8293], ["O", 0.3385, 0.3312, 0.6694], ["Zn", 0.7536, 0.365, 0.789], ["Zn", 0.3296, 0.4737, 0.6451], ["Zn", 0.8611, 0.3527, 0.8773], ["O", 0.3478, 0.0337, 0.7469], ["O", 0.7007, 0.1568, 0.8594], ["Zn", 0.9968, 0.3225, 0.6529], ["Zn", 0.0176, 0.8467, 0.9435], ["O", 0.6798, 0.3525, 0.9632], ["Zn", 0.7181, 0.4911, 0.837], ["Zn", 0.5632, 0.5641, 0.8905], ["Zr", 0.4973, 0.8342, 0.9337], ["Zn", 0.3523, 0.5979, 0.777], ["Zn", 0.9847, 0.7159, 0.7938], ["O", 0.1687, 0.8344, 0.6286], ["O", 0.0013, 0.1452, 0.8056], ["Zr", 0.4809, 0.7995, 0.6529], ["O", 0.5076, 0.9867, 0.9617], ["O", 0.6978, 0.0301, 0.7609], ["O", 0.8157, 0.1512, 0.6308], ["Zn", 0.0552, 0.2704, 0.7101], ["Zn", 0.0013, 0.8354, 0.6452], ["Zn", 0.7074, 0.6909, 0.9399], ["O", 0.5257, 0.6606, 0.7977], ["Zn", 0.5828, 0.8665, 0.7872], ["Zn", 0.2855, 0.8412, 0.8076], ["Zn", 0.0008, 0.6994, 0.8507], ["O", 0.3642, 0.677, 0.9602], ["O", 0.645, 0.1366, 0.7091], ["O", 0.1387, 0.1513, 0.7278], ["Zr", 0.9765, 0.9608, 0.7008], ["Zn", 0.2687, 0.9446, 0.8857], ["O", 0.8555, 0.6721, 0.9606], ["Zn", 0.8861, 0.1607, 0.7753], ["Zn", 0.8393, 0.0022, 0.9432], ["O", 0.3214, 0.1595, 0.6256], ["Zn", 0.5468, 0.1522, 0.8355], ["O", 0.6452, 0.9626, 0.6745], ["O", 0.1507, 0.3267, 0.6281], ["O", 0.4643, 0.6296, 0.679], ["O", 0.3847, 0.8887, 0.908], ["O", 0.68, 0.0051, 0.9147], ["O", 0.5485, 0.4724, 0.8566], ["O", 0.3581, 0.3192, 0.9073], ["Zr", 0.6527, 0.1507, 0.6616], ["Zn", 0.0097, 0.9684, 0.8851], ["Zn", 0.3459, 0.9951, 0.9427], ["O", 0.0195, 0.021, 0.9621], ["O", 0.4622, 0.8003, 0.7259], ["O", 0.6719, 0.5114, 0.6739], ["O", 0.0328, 0.8519, 0.7275], ["O", 0.8282, 0.3291, 0.6732], ["Zn", 0.1535, 0.9925, 0.7549], ["O", 0.8609, 0.3583, 0.9168], ["Zn", 0.4497, 0.1863, 0.7821], ["O", 0.5088, 0.5007, 0.6271], ["O", 0.6726, 0.5205, 0.9162], ["Zr", 0.1956, 0.3008, 0.8113], ["Zn", 0.7093, 0.1924, 0.9396], ["O", 0.6708, 0.8328, 0.9603], ["Zn", 0.3273, 0.5008, 0.9436], ["O", 0.1625, 0.0101, 0.6748], ["O", 0.0973, 0.9144, 0.7923], ["O", 0.8527, 0.1728, 0.9602], ["Zn", 0.1547, 0.6651, 0.648], ["Zn", 0.5011, 0.4696, 0.693], ["Zn", 0.4043, 0.269, 0.8665], ["O", 0.5417, 0.182, 0.9213], ["O", 0.2208, 0.1914, 0.8462], ["O", 0.4943, 0.4945, 0.9598], ["O", 0.2923, 0.4515, 0.8445], ["O", 0.6644, 0.3207, 0.6298], ["O", 0.1709, 0.659, 0.7335], ["Zn", 0.3058, 0.3226, 0.7462], ["Zn", 0.3399, 0.8558, 0.7464], ["O", 0.8486, 0.2685, 0.8067], ["Zn", 0.0643, 0.4935, 0.7588], ["O", 0.4415, 0.3201, 0.7206], ["O", 0.839, 0.6907, 0.825], ["O", 0.0659, 0.1589, 0.9028], ["O", 0.956, 0.2999, 0.7428], ["Zn", 0.0239, 0.3696, 0.939], ["O", 0.195, 0.4577, 0.9117], ["Zr", 0.2982, 0.6069, 0.7063], ["Zr", 0.5282, 0.3446, 0.9357], ["O", 0.1242, 0.6894, 0.8223], ["O", 0.4945, 0.9772, 0.6307], ["O", 0.4748, 0.1512, 0.6721], ["O", 0.1417, 0.4428, 0.6866], ["O", 0.3179, 0.2705, 0.785], ["O", 0.7155, 0.943, 0.8166], ["O", 0.16, 0.4532, 0.7925], ["O", 0.6527, 0.8133, 0.6285], ["Zn", 0.5011, 0.1816, 0.7233], ["O", 0.3514, 0.1853, 0.9611], ["O", 0.9982, 0.496, 0.6294], ["O", 0.9992, 0.6546, 0.675], ["Zr", 0.1804, 0.1633, 0.936], ["O", 0.3274, 0.6473, 0.6269], ["O", 0.5575, 0.717, 0.906], ["O", 0.8579, 0.9626, 0.8607], ["O", 0.8404, 0.6534, 0.6265], ["Zn", 0.7304, 0.8876, 0.8915], ["Zr", 0.178, 0.3401, 0.8795], ["Zn", 0.5636, 0.0737, 0.8912], ["O", 0.1044, 0.8904, 0.8622], ["O", 0.9322, 0.5314, 0.7805], ["Zn", 0.1557, 0.1625, 0.6464], ["Zn", 0.8355, 0.9921, 0.6479], ["Zn", 0.4859, 0.3181, 0.6449], ["Zr", 0.83, 0.4982, 0.6559], ["Zn", 0.7943, 0.8313, 0.8262], ["O", 0.3143, 0.5006, 0.7402], ["O", 0.1779, 0.8542, 0.9619], ["O", 0.8522, 0.8343, 0.6698], ["O", 0.8114, 0.9293, 0.7226], ["Zn", 0.2875, 0.1773, 0.6963], ["O", 0.012, 0.5056, 0.9624], ["Zn", 0.7665, 0.2553, 0.7386], ["O", 0.3077, 0.7575, 0.6763], ["O", 0.4272, 0.1096, 0.8689], ["Zn", 0.0161, 0.4817, 0.8169]]}, "structure_after_r2scan": {"lattice_angstrom": [[9.567, 5.524, 0.0], [-9.567, 5.524, 0.0], [0.0, 0.0, 47.624]], "sites_fractional": [["Ga", 0.9966, 0.4964, 0.5902], ["Ga", 0.1652, 0.8329, 0.5893], ["Ga", 0.9968, 0.9986, 0.5879], ["Ga", 0.16, 0.3293, 0.589], ["Ga", 0.329, 0.6607, 0.588], ["Ga", 0.3291, 0.1641, 0.5875], ["Ga", 0.4992, 0.4984, 0.5886], ["Ga", 0.6624, 0.8284, 0.5892], ["Ga", 0.4962, 0.9954, 0.5907], ["Ga", 0.6633, 0.3289, 0.5901], ["Ga", 0.832, 0.6631, 0.5878], ["Ga", 0.8271, 0.1627, 0.5914], ["N", 0.1627, 0.6639, 0.5762], ["N", 0.3326, 0.997, 0.5758], ["N", 0.1629, 0.1655, 0.5748], ["N", 0.3297, 0.4948, 0.5754], ["N", 0.4964, 0.8302, 0.576], ["N", 0.4995, 0.3315, 0.5756], ["N", 0.6659, 0.6653, 0.5753], ["N", 0.8275, 0.9976, 0.5762], ["N", 0.6617, 0.1619, 0.5768], ["N", 0.8301, 0.4945, 0.5759], ["N", 0.9989, 0.8315, 0.5753], ["N", 0.9929, 0.3289, 0.5763], ["Ga", 0.1658, 0.6662, 0.535], ["Ga", 0.3337, 0.9993, 0.5348], ["Ga", 0.1663, 0.167, 0.5343], ["Ga", 0.3328, 0.499, 0.5346], ["Ga", 0.4998, 0.8335, 0.5349], ["Ga", 0.5007, 0.3334, 0.5347], ["Ga", 0.6667, 0.6668, 0.5345], ["Ga", 0.8323, 0.0002, 0.5351], ["Ga", 0.6661, 0.166, 0.5354], ["Ga", 0.8329, 0.4987, 0.5349], ["Ga", 0.0002, 0.8333, 0.5345], ["Ga", 0.9987, 0.3325, 0.5352], ["N", 0.0, 0.5, 0.5212], ["N", 0.1667, 0.8333, 0.5212], ["N", 0.0, 0.0, 0.5212], ["N", 0.1667, 0.3333, 0.5212], ["N", 0.3333, 0.6667, 0.5212], ["N", 0.3333, 0.1667, 0.5212], ["N", 0.5, 0.5, 0.5212], ["N", 0.6667, 0.8333, 0.5212], ["N", 0.5, 0.0, 0.5212], ["N", 0.6667, 0.3333, 0.5212], ["N", 0.8333, 0.6667, 0.5212], ["N", 0.8333, 0.1667, 0.5212], ["Ga", 0.0, 0.5, 0.4801], ["Ga", 0.1667, 0.8333, 0.4801], ["Ga", 0.0, 0.0, 0.4801], ["Ga", 0.1667, 0.3333, 0.4801], ["Ga", 0.3333, 0.6667, 0.4801], ["Ga", 0.3333, 0.1667, 0.4801], ["Ga", 0.5, 0.5, 0.4801], ["Ga", 0.6667, 0.8333, 0.4801], ["Ga", 0.5, 0.0, 0.4801], ["Ga", 0.6667, 0.3333, 0.4801], ["Ga", 0.8333, 0.6667, 0.4801], ["Ga", 0.8333, 0.1667, 0.4801], ["N", 0.1667, 0.6667, 0.4666], ["N", 0.3333, 1.0, 0.4666], ["N", 0.1667, 0.1667, 0.4666], ["N", 0.3333, 0.5, 0.4666], ["N", 0.5, 0.8333, 0.4666], ["N", 0.5, 0.3333, 0.4666], ["N", 0.6667, 0.6667, 0.4666], ["N", 0.8333, 1.0, 0.4666], ["N", 0.6667, 0.1667, 0.4666], ["N", 0.8333, 0.5, 0.4666], ["N", 0.0, 0.8333, 0.4666], ["N", 1.0, 0.3333, 0.4666], ["Ga", 0.1667, 0.6667, 0.4255], ["Ga", 0.3333, 1.0, 0.4255], ["Ga", 0.1667, 0.1667, 0.4255], ["Ga", 0.3333, 0.5, 0.4255], ["Ga", 0.5, 0.8333, 0.4255], ["Ga", 0.5, 0.3333, 0.4255], ["Ga", 0.6667, 0.6667, 0.4255], ["Ga", 0.8333, 1.0, 0.4255], ["Ga", 0.6667, 0.1667, 0.4255], ["Ga", 0.8333, 0.5, 0.4255], ["Ga", 0.0, 0.8333, 0.4255], ["Ga", 1.0, 0.3333, 0.4255], ["N", 0.0, 0.5, 0.4121], ["N", 0.1667, 0.8333, 0.4121], ["N", 0.0, 0.0, 0.4121], ["N", 0.1667, 0.3333, 0.4121], ["N", 0.3333, 0.6667, 0.4121], ["N", 0.3333, 0.1667, 0.4121], ["N", 0.5, 0.5, 0.4121], ["N", 0.6667, 0.8333, 0.4121], ["N", 0.5, 0.0, 0.4121], ["N", 0.6667, 0.3333, 0.4121], ["N", 0.8333, 0.6667, 0.4121], ["N", 0.8333, 0.1667, 0.4121], ["Ga", 0.0, 0.5, 0.371], ["Ga", 0.1667, 0.8333, 0.371], ["Ga", 0.0, 0.0, 0.371], ["Ga", 0.1667, 0.3333, 0.371], ["Ga", 0.3333, 0.6667, 0.371], ["Ga", 0.3333, 0.1667, 0.371], ["Ga", 0.5, 0.5, 0.371], ["Ga", 0.6667, 0.8333, 0.371], ["Ga", 0.5, 0.0, 0.371], ["Ga", 0.6667, 0.3333, 0.371], ["Ga", 0.8333, 0.6667, 0.371], ["Ga", 0.8333, 0.1667, 0.371], ["N", 0.1667, 0.6667, 0.3576], ["N", 0.3333, 1.0, 0.3576], ["N", 0.1667, 0.1667, 0.3576], ["N", 0.3333, 0.5, 0.3576], ["N", 0.5, 0.8333, 0.3576], ["N", 0.5, 0.3333, 0.3576], ["N", 0.6667, 0.6667, 0.3576], ["N", 0.8333, 1.0, 0.3576], ["N", 0.6667, 0.1667, 0.3576], ["N", 0.8333, 0.5, 0.3576], ["N", 0.0, 0.8333, 0.3576], ["N", 1.0, 0.3333, 0.3576], ["H", 0.3333, 1.0, 0.3362], ["H", 0.1667, 0.1667, 0.3362], ["H", 0.3333, 0.5, 0.3362], ["H", 0.5, 0.8333, 0.3362], ["H", 0.6667, 0.6667, 0.3362], ["H", 0.6667, 0.1667, 0.3362], ["H", 0.8333, 0.5, 0.3362], ["H", 0.0, 0.8333, 0.3362], ["H", 1.0, 0.3333, 0.3362], ["Ga", 0.0058, 0.5046, 0.0003], ["Ga", 0.1713, 0.8371, 0.9996], ["Ga", 0.0042, 0.0043, 0.0012], ["Ga", 0.1677, 0.3342, 0.0003], ["Ga", 0.337, 0.6712, 0.9993], ["Ga", 0.3381, 0.1711, 0.0007], ["Ga", 0.5002, 0.502, 0.9992], ["Ga", 0.6675, 0.8342, 0.9993], ["Ga", 0.5043, 0.0015, 0.0005], ["Ga", 0.6717, 0.3393, 0.0017], ["Ga", 0.8392, 0.6695, 0.9996], ["Ga", 0.8385, 0.1714, 0.9992], ["N", 0.1726, 0.6718, 0.0134], ["N", 0.339, 0.0051, 0.0134], ["N", 0.1712, 0.1701, 0.0139], ["N", 0.3343, 0.5026, 0.0129], ["N", 0.5034, 0.8349, 0.0137], ["N", 0.503, 0.3379, 0.0138], ["N", 0.6696, 0.6679, 0.0123], ["N", 0.8348, 0.0021, 0.0128], ["N", 0.6712, 0.1701, 0.013], ["N", 0.839, 0.5052, 0.0141], ["N", 0.0032, 0.8368, 0.0134], ["N", 0.0031, 0.3354, 0.0136], ["Ga", 0.1678, 0.6675, 0.0543], ["Ga", 0.334, 0.0005, 0.0544], ["Ga", 0.1675, 0.1674, 0.0547], ["Ga", 0.3335, 0.5006, 0.0541], ["Ga", 0.5003, 0.8332, 0.0544], ["Ga", 0.5002, 0.3342, 0.0546], ["Ga", 0.6672, 0.6667, 0.0539], ["Ga", 0.8331, 0.0002, 0.0541], ["Ga", 0.6674, 0.1668, 0.0543], ["Ga", 0.8345, 0.5012, 0.0547], ["Ga", 0.0004, 0.8334, 0.0544], ["Ga", 0.0003, 0.3335, 0.0544], ["N", 0.0, 0.5, 0.068], ["N", 0.1667, 0.8333, 0.068], ["N", 0.0, 0.0, 0.068], ["N", 0.1667, 0.3333, 0.068], ["N", 0.3333, 0.6667, 0.068], ["N", 0.3333, 0.1667, 0.068], ["N", 0.5, 0.5, 0.068], ["N", 0.6667, 0.8333, 0.068], ["N", 0.5, 0.0, 0.068], ["N", 0.6667, 0.3333, 0.068], ["N", 0.8333, 0.6667, 0.068], ["N", 0.8333, 0.1667, 0.068], ["Ga", 0.0, 0.5, 0.1091], ["Ga", 0.1667, 0.8333, 0.1091], ["Ga", 0.0, 0.0, 0.1091], ["Ga", 0.1667, 0.3333, 0.1091], ["Ga", 0.3333, 0.6667, 0.1091], ["Ga", 0.3333, 0.1667, 0.1091], ["Ga", 0.5, 0.5, 0.1091], ["Ga", 0.6667, 0.8333, 0.1091], ["Ga", 0.5, 0.0, 0.1091], ["Ga", 0.6667, 0.3333, 0.1091], ["Ga", 0.8333, 0.6667, 0.1091], ["Ga", 0.8333, 0.1667, 0.1091], ["N", 0.1667, 0.6667, 0.1225], ["N", 0.3333, 1.0, 0.1225], ["N", 0.1667, 0.1667, 0.1225], ["N", 0.3333, 0.5, 0.1225], ["N", 0.5, 0.8333, 0.1225], ["N", 0.5, 0.3333, 0.1225], ["N", 0.6667, 0.6667, 0.1225], ["N", 0.8333, 1.0, 0.1225], ["N", 0.6667, 0.1667, 0.1225], ["N", 0.8333, 0.5, 0.1225], ["N", 0.0, 0.8333, 0.1225], ["N", 1.0, 0.3333, 0.1225], ["Ga", 0.1667, 0.6667, 0.1636], ["Ga", 0.3333, 1.0, 0.1636], ["Ga", 0.1667, 0.1667, 0.1636], ["Ga", 0.3333, 0.5, 0.1636], ["Ga", 0.5, 0.8333, 0.1636], ["Ga", 0.5, 0.3333, 0.1636], ["Ga", 0.6667, 0.6667, 0.1636], ["Ga", 0.8333, 1.0, 0.1636], ["Ga", 0.6667, 0.1667, 0.1636], ["Ga", 0.8333, 0.5, 0.1636], ["Ga", 0.0, 0.8333, 0.1636], ["Ga", 1.0, 0.3333, 0.1636], ["N", 0.0, 0.5, 0.177], ["N", 0.1667, 0.8333, 0.177], ["N", 0.0, 0.0, 0.177], ["N", 0.1667, 0.3333, 0.177], ["N", 0.3333, 0.6667, 0.177], ["N", 0.3333, 0.1667, 0.177], ["N", 0.5, 0.5, 0.177], ["N", 0.6667, 0.8333, 0.177], ["N", 0.5, 0.0, 0.177], ["N", 0.6667, 0.3333, 0.177], ["N", 0.8333, 0.6667, 0.177], ["N", 0.8333, 0.1667, 0.177], ["Ga", 0.0, 0.5, 0.2181], ["Ga", 0.1667, 0.8333, 0.2181], ["Ga", 0.0, 0.0, 0.2181], ["Ga", 0.1667, 0.3333, 0.2181], ["Ga", 0.3333, 0.6667, 0.2181], ["Ga", 0.3333, 0.1667, 0.2181], ["Ga", 0.5, 0.5, 0.2181], ["Ga", 0.6667, 0.8333, 0.2181], ["Ga", 0.5, 0.0, 0.2181], ["Ga", 0.6667, 0.3333, 0.2181], ["Ga", 0.8333, 0.6667, 0.2181], ["Ga", 0.8333, 0.1667, 0.2181], ["N", 0.1667, 0.6667, 0.2316], ["N", 0.3333, 1.0, 0.2316], ["N", 0.1667, 0.1667, 0.2316], ["N", 0.3333, 0.5, 0.2316], ["N", 0.5, 0.8333, 0.2316], ["N", 0.5, 0.3333, 0.2316], ["N", 0.6667, 0.6667, 0.2316], ["N", 0.8333, 1.0, 0.2316], ["N", 0.6667, 0.1667, 0.2316], ["N", 0.8333, 0.5, 0.2316], ["N", 0.0, 0.8333, 0.2316], ["N", 1.0, 0.3333, 0.2316], ["H", 0.3333, 1.0, 0.253], ["H", 0.1667, 0.1667, 0.253], ["H", 0.3333, 0.5, 0.253], ["H", 0.5, 0.8333, 0.253], ["H", 0.6667, 0.6667, 0.253], ["H", 0.6667, 0.1667, 0.253], ["H", 0.8333, 0.5, 0.253], ["H", 0.0, 0.8333, 0.253], ["H", 1.0, 0.3333, 0.253], ["O", 0.3646, 0.7952, 0.7814], ["O", 0.1666, 0.3255, 0.9608], ["Zr", 0.6428, 0.9623, 0.7211], ["O", 0.1761, 0.0009, 0.9172], ["Zn", 0.3087, 0.0091, 0.65], ["O", 0.9936, 0.0004, 0.6262], ["O", 0.5879, 0.3293, 0.8146], ["Zn", 0.6798, 0.6681, 0.6479], ["Zr", 0.8254, 0.1321, 0.8363], ["O", 0.3668, 0.0458, 0.8117], ["O", 0.8592, 0.8681, 0.9166], ["O", 0.8709, 0.5, 0.8512], ["Zn", 0.8523, 0.5064, 0.9435], ["O", 0.9839, 0.3014, 0.8597], ["O", 0.6153, 0.2788, 0.7573], ["Zn", 0.0585, 0.7265, 0.7105], ["Zn", 0.1793, 0.0211, 0.8272], ["O", 0.9787, 0.1434, 0.6777], ["Zn", 0.4637, 0.5598, 0.8299], ["O", 0.3328, 0.3333, 0.6691], ["Zn", 0.7389, 0.3697, 0.7888], ["Zn", 0.3259, 0.4775, 0.6451], ["Zn", 0.8448, 0.358, 0.8773], ["O", 0.3386, 0.04, 0.7463], ["O", 0.684, 0.1622, 0.8593], ["Zn", 0.9932, 0.3252, 0.6527], ["Zn", 0.0169, 0.8515, 0.9434], ["O", 0.6753, 0.357, 0.9632], ["Zn", 0.7004, 0.4965, 0.8366], ["Zn", 0.5412, 0.5583, 0.8916], ["Zr", 0.489, 0.8358, 0.9333], ["Zn", 0.3359, 0.6024, 0.7775], ["Zn", 0.968, 0.7189, 0.7935], ["O", 0.1659, 0.8382, 0.6287], ["O", 0.9833, 0.1474, 0.8057], ["Zr", 0.4773, 0.8042, 0.653], ["O", 0.5048, 0.989, 0.9617], ["O", 0.6819, 0.0302, 0.7618], ["O", 0.8116, 0.1539, 0.6307], ["Zn", 0.0427, 0.2741, 0.7101], ["Zn", 0.9977, 0.8379, 0.6459], ["Zn", 0.7064, 0.6961, 0.9392], ["O", 0.5096, 0.6644, 0.7981], ["Zn", 0.5639, 0.87, 0.7881], ["Zn", 0.2635, 0.8472, 0.8064], ["Zn", 0.9839, 0.7033, 0.8505], ["O", 0.3601, 0.6788, 0.9602], ["O", 0.6406, 0.143, 0.7093], ["O", 0.1281, 0.1574, 0.7279], ["Zr", 0.9651, 0.9653, 0.701], ["Zn", 0.2565, 0.9453, 0.8857], ["O", 0.8543, 0.6766, 0.9601], ["Zn", 0.8693, 0.165, 0.7753], ["Zn", 0.8342, 0.004, 0.9432], ["O", 0.3204, 0.1623, 0.6256], ["Zn", 0.5313, 0.1582, 0.8354], ["O", 0.6387, 0.966, 0.6751], ["O", 0.1475, 0.3282, 0.628], ["O", 0.4564, 0.6315, 0.6797], ["O", 0.3767, 0.8906, 0.9074], ["O", 0.6714, 0.0085, 0.9145], ["O", 0.5306, 0.474, 0.8567], ["O", 0.3534, 0.325, 0.9077], ["Zr", 0.6493, 0.1548, 0.6616], ["Zn", 0.9994, 0.9747, 0.8846], ["Zn", 0.345, 0.0036, 0.9426], ["O", 0.0151, 0.023, 0.9619], ["O", 0.4518, 0.8063, 0.7258], ["O", 0.6661, 0.5119, 0.6739], ["O", 0.0246, 0.8589, 0.7274], ["O", 0.8233, 0.3333, 0.6735], ["Zn", 0.1451, 0.0006, 0.7548], ["O", 0.8516, 0.3616, 0.9168], ["Zn", 0.4379, 0.1908, 0.7811], ["O", 0.5055, 0.5035, 0.6272], ["O", 0.6634, 0.5249, 0.9159], ["Zr", 0.1783, 0.3021, 0.8109], ["Zn", 0.7022, 0.1909, 0.9391], ["O", 0.6657, 0.8335, 0.9599], ["Zn", 0.3212, 0.5021, 0.9435], ["O", 0.1557, 0.0158, 0.6749], ["O", 0.0913, 0.9172, 0.792], ["O", 0.8484, 0.1751, 0.9599], ["Zn", 0.1502, 0.6682, 0.6478], ["Zn", 0.4956, 0.4736, 0.6929], ["Zn", 0.3873, 0.2712, 0.8671], ["O", 0.5315, 0.1818, 0.9217], ["O", 0.2031, 0.1947, 0.8465], ["O", 0.4878, 0.4941, 0.9601], ["O", 0.2741, 0.4535, 0.8441], ["O", 0.6615, 0.3234, 0.6297], ["O", 0.1604, 0.6632, 0.7329], ["Zn", 0.2965, 0.3303, 0.7463], ["Zn", 0.3283, 0.8606, 0.7459], ["O", 0.8335, 0.2727, 0.8068], ["Zn", 0.0533, 0.4994, 0.7584], ["O", 0.4312, 0.3242, 0.7207], ["O", 0.8231, 0.6961, 0.8243], ["O", 0.0584, 0.163, 0.9028], ["O", 0.9446, 0.305, 0.7427], ["Zn", 0.0165, 0.3708, 0.9387], ["O", 0.1867, 0.4598, 0.9119], ["Zr", 0.2897, 0.6111, 0.7062], ["Zr", 0.5241, 0.3489, 0.9359], ["O", 0.107, 0.692, 0.8223], ["O", 0.4916, 0.9797, 0.6306], ["O", 0.4717, 0.1543, 0.6724], ["O", 0.1348, 0.4457, 0.6865], ["O", 0.3003, 0.2711, 0.7848], ["O", 0.6942, 0.9456, 0.8179], ["O", 0.1437, 0.4551, 0.7925], ["O", 0.6473, 0.8152, 0.6286], ["Zn", 0.4923, 0.1854, 0.722], ["O", 0.3457, 0.1882, 0.9609], ["O", 0.9948, 0.498, 0.6294], ["O", 0.994, 0.6618, 0.6743], ["Zr", 0.175, 0.1677, 0.9357], ["O", 0.3255, 0.6502, 0.627], ["O", 0.5456, 0.7193, 0.9057], ["O", 0.8466, 0.9687, 0.8604], ["O", 0.8362, 0.6564, 0.6265], ["Zn", 0.7202, 0.8897, 0.8914], ["Zr", 0.1602, 0.3431, 0.8789], ["Zn", 0.5499, 0.0749, 0.8908], ["O", 0.0925, 0.8937, 0.8622], ["O", 0.9181, 0.5352, 0.7797], ["Zn", 0.1538, 0.1652, 0.6459], ["Zn", 0.8307, 0.9951, 0.6477], ["Zn", 0.4826, 0.3212, 0.6452], ["Zr", 0.8254, 0.5014, 0.6557], ["Zn", 0.7761, 0.835, 0.8265], ["O", 0.3022, 0.5064, 0.7408], ["O", 0.1782, 0.8598, 0.9619], ["O", 0.8447, 0.837, 0.6699], ["O", 0.8038, 0.9361, 0.7233], ["Zn", 0.2743, 0.1836, 0.697], ["O", 0.0078, 0.5069, 0.9624], ["Zn", 0.7609, 0.2726, 0.7374], ["O", 0.3021, 0.7612, 0.676], ["O", 0.4121, 0.1133, 0.8689], ["Zn", 0.0, 0.4858, 0.8164]]}, "definitions": "The barrier for holes is the channel's valence edge less the insulator's, and that for electrons is the insulator's conduction edge less the channel's. By our own rule, the glass's valence edge passes over one filled level for every 20 anions, which in oxides usually puts it 0.2 to 0.7 eV under the highest, and with nitrogen can put it further. Its conduction edge passes over up to as many empty levels that are spread over fewer than ten atoms.", "run_times": ["r²SCAN and HSE06 on the channel's crystal (4 atoms): 11 s on 16 vCPUs (Intel Xeon).", "melt, quench and vibrations of the glass with PET-MAD, 6 runs (132 atoms): 3,112 to 4,442 s each on 4 vCPUs (AMD EPYC).", "r²SCAN relaxation of the glass in the DFT code, 6 runs (132 atoms): 168 to 598 s each on 16 vCPUs (AMD EPYC).", "levels of the glass in the DFT code, once with HSE06 and twice with dielectric-dependent PBE0, 6 runs (132 atoms): 470 to 1,193 s each on 16 vCPUs (AMD EPYC, Intel Xeon).", "melt and quench of the insulator on the channel with PET-MAD, 10 runs (309 atoms): 808 to 10,649 s each on 16 vCPUs (AMD EPYC, Intel Xeon).", "r²SCAN relaxation of the stack in the DFT code, 10 runs (399 atoms): 396 to 1,175 s each on 16 vCPUs (AMD EPYC, Intel Xeon)."]}